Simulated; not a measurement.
{"formula": "GeAs", "space_group": "C2/m", "property": "electric field gradients and quadrupole couplings", "method": {"name": "r²SCAN+rVV10", "program": "dft", "known_error": "In our tests on 74 crystals, 83 quadrupole couplings of various elements lay typically 10% from the measured ones, and within 25% four times in five, though small ones can be far off."}, "notes": ["The gradients are for atoms at rest. Vzz is the tensor's principal value of largest size. A coupling is the size of eQVzz/h, for the isotope's tabulated quadrupole moment Q (Stone, IAEA, INDC(NDS)-0833, 2021). A site's number counts its element's sites in the structure's order."], "caution": "The crystal's structure or ground state is in some doubt; see the notes after the results.", "values": {"sites": {"Ge1": {"Vzz_1e21_V_per_m2": -3.44, "asymmetry": 0.28, "isotope": "73Ge", "quadrupole_coupling_size_MHz": 16.3, "highest_NQR_line_MHz": 2.7}, "Ge2": {"Vzz_1e21_V_per_m2": -2.5, "asymmetry": 0.11, "isotope": "73Ge", "quadrupole_coupling_size_MHz": 11.9, "highest_NQR_line_MHz": 1.97}, "Ge3": {"Vzz_1e21_V_per_m2": -2.79, "asymmetry": 0.17, "isotope": "73Ge", "quadrupole_coupling_size_MHz": 13.2, "highest_NQR_line_MHz": 2.2}, "As1": {"Vzz_1e21_V_per_m2": -8.78, "asymmetry": 0.15, "Vzz_axis": "at 55° to its shortest bond (to Ge)", "isotope": "75As", "quadrupole_coupling_size_MHz": 66.0, "highest_NQR_line_MHz": 33.1}, "As2": {"Vzz_1e21_V_per_m2": -9.72, "asymmetry": 0.19, "Vzz_axis": "at 58° to its shortest bond (to Ge)", "isotope": "75As", "quadrupole_coupling_size_MHz": 73.1, "highest_NQR_line_MHz": 36.7}, "As3": {"Vzz_1e21_V_per_m2": -7.3, "asymmetry": 0.21, "Vzz_axis": "at 53° to its shortest bond (to Ge)", "isotope": "75As", "quadrupole_coupling_size_MHz": 54.9, "highest_NQR_line_MHz": 27.7}}}, "structure": {"cell": {"a": 15.96, "b": 3.784, "c": 9.614, "beta": 102.83}, "sites": [["Ge", "4i", 0.0678, 0, 0.0902], ["Ge", "4i", 0.2576, 0, 0.7117], ["Ge", "4i", 0.3713, 0, 0.578], ["As", "4i", 0.034, 0, 0.3303], ["As", "4i", 0.3426, 0, 0.317], ["As", "4i", 0.3433, 0, 0.9561]], "relaxed_in": "r²SCAN+rVV10", "starting_structure": "a calculated one from the Materials Project"}, "ground_state": {"method": "r²SCAN+rVV10", "program": "dft", "energy_above_hull_meV_per_atom": 0, "magnetic_order": "none"}, "notes_on_the_results": {"notes": ["By Löwdin's projections, As1's p orbital along the axis of Vzz holds 1.28 electrons, and the two across it 1.06 each on average; As2's p orbital along the axis of Vzz holds 1.27 electrons, and the two across it 1.03 each on average; As3's p orbital along the axis of Vzz holds 1.26 electrons, and the two across it 1.06 each on average. These counts move charge from anions to cations, so they compare only between sites with like neighbours, and to about 0.03 electron. They can explain a change of tens of percent in a gradient, but no smaller one.", "The remaining notes are on the crystal's structure and ground state.", "At its size, the gap in r²SCAN+rVV10 is typically 20 to 40% too narrow, by our tests, and can be under half the real one."]}, "run_times": {"this_property": ["r²SCAN+rVV10 single point with electric field gradients (12 atoms, 144 k-points): 9 s on 16 vCPUs (AMD EPYC).", "r²SCAN+rVV10 single point (12 atoms, 144 k-points): 15 s on 16 vCPUs (Intel Xeon).", "Together these used 6.4 vCPU-minutes."]}}